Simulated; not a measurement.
{"formula": "Sr2CaPd", "space_group": "Cmcm", "property": "plasma frequency and Fermi velocity", "method": {"name": "r²SCAN", "program": "The DFT code and BoltzTraP2 26.3.1", "known_error": "In our tests on 28 metals, its plasma frequencies missed the measured ones by 13% in the median and were mostly too high, most of all in the magnets Fe and FeSn, at 1.7 and 2.6 times the measured."}, "notes": ["BoltzTraP2 interpolated the bands from 898 irreducible k-points. The sums over the Fermi surface are at 300 K, without spin–orbit coupling. The plasma frequency is Drude's, unscreened. All electrons are taken to have one mean free path λ, which isn't calculated. Correlations that make electrons heavier are left out."], "values": {"plasma_frequency_eV": 2.19, "rms_fermi_velocity_1e5_m_per_s": 3.77, "resistivity_times_mean_free_path_1e-16_ohm_m2": 41.9, "lowest_plasma_frequency_eV": 1.69, "highest_plasma_frequency_eV": 2.54, "resistivity_times_mean_free_path_along_best_axis_1e-16_ohm_m2": 33.6, "resistivity_times_mean_free_path_along_worst_axis_1e-16_ohm_m2": 63.7}, "structure": {"cell": {"a": 4.171, "b": 13.822, "c": 10.277}, "sites": [["Sr", "8f", 0, 0.1434, 0.07], ["Ca", "4c", 0, 0.4065, 0.25], ["Pd", "4c", 0, 0.7604, 0.25]], "relaxed_in": "r²SCAN", "starting_structure": "a calculated one from the Alexandria database"}, "ground_state": {"method": "r²SCAN", "program": "dft", "energy_above_hull_meV_per_atom": 29, "magnetic_order": "none"}, "notes_on_the_results": {"notes": ["The plasma frequency is 2.54 eV along b, 2.27 along a and 1.69 along c, with a root mean square of 2.19. On their own k-mesh, these sums have 0.48 states per eV and atom at the Fermi level.", "The resistivity times λ is 33.6 × 10⁻¹⁶ Ω m² along b, 38.1 along a and 63.7 along c, with a harmonic mean of 41.9.", "The remaining notes are on the crystal's structure and ground state.", "Another structure of this formula, one from Alexandria in space group Pnma, lies 9 meV per atom below the crystal."]}, "run_times": {"this_property": ["r²SCAN single point with band energies, 7 runs (8 atoms, 160 k-points): from 9 s (bands at 66 k-points) to 26 s (bands at 898 k-points) on 16 vCPUs, summing to 1.7 min.", "BoltzTraP2, band interpolation and Boltzmann transport, 4 runs (8 atoms, 6 bands): from 3 s (66 irreducible k-points) to 6 s (898 irreducible k-points) on 4 vCPUs (AMD EPYC), summing to 15 s.", "Together these used 28 vCPU-minutes."]}}